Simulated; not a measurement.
{"formula": "BaTiCuAs2", "space_group": "I-4m2", "property": "dilute substitutional solute", "of": {"solute": "Nb"}, "method": {"name": "r²SCAN supercell, relaxed in a fixed cell and corrected for its strain", "program": "dft", "known_error": "In pure non-magnetic metals, plain r²SCAN missed 22 measured heats of solution by 0.13 eV on average and up to 0.5, 32 changes of volume by 0.6 Å³ and up to 3.8, with transition metals' the worst, and 18 bindings with a vacancy by 0.07 eV and up to 0.2, and all three heats at saturation were 0.3 to 0.7 eV too high; no compound was checked; no magnet was checked in this functional."}, "notes": ["The remaining notes are on the crystal's structure and ground state.", "r²SCAN can give a metal moments that are too large, or that the real one lacks, and can choose the wrong order."], "caution": "The crystal's structure or ground state is in some doubt; see the notes after the results.", "values": {"replaces": "Ti", "heat_of_solution_from_its_element_eV": -0.55, "chemical_potential_of_the_replaced_atom_for_that_heat_from_its_element_eV": -1.73, "heat_of_solution_at_saturation_eV": 0.65, "change_of_volume_Å3_per_solute_atom": 1.8, "solute_moment_μB": 0.6}, "structure": {"cell": {"a": 4.083, "c": 13.544}, "sites": [["Ba", "2a", 0, 0, 0], ["Ti", "2c", 0, 0.5, 0.25], ["Cu", "2d", 0, 0.5, 0.75], ["As", "4e", 0, 0, 0.3575]], "relaxed_in": "r²SCAN", "starting_structure": "a calculated one from the Alexandria database"}, "ground_state": {"method": "r²SCAN", "program": "dft", "energy_above_hull_meV_per_atom": 0, "magnetic_order": "ferromagnetic", "kind_of_order_is_decided_in_this_method": false}, "notes_on_the_results": {"notes": ["One atom of Nb took the place of one of Ti or Cu or Ba or As in a ferromagnetic supercell of 50 atoms that repeats every 9.4 Å, and the atoms were relaxed in the fixed cell. Each of four unlike sites was calculated.", "Its heat of solution on Ti is −0.55 eV, counted from bcc Nb (space group Im-3m), so dissolving it gives off heat. That is for the growth of the host that favours the solute most, with a chemical potential, counted from the element at 0 K, of −1.73 eV for Ti, in equilibrium with solid TiAs from the Materials Project, solid BaCuAs from the Materials Project, solid Ba₂Cu₃As₄ (structure by analogy) and solid Ba₂TiAs₃ from Alexandria. The heat would be 0.03 eV on Cu, 2.26 eV on Ba and 3.79 eV on As, in the growth that favours each. So those differences needn't be site preferences. The Nb prefers the site of Ti to that of Cu by 0.58 eV where the host is grown poorest in Ti or Cu, the site of Ti to that of Cu by 0.60 eV where it is poorest in Ba, and the site of Ti to that of Cu by 0.26 eV where it is poorest in As. At saturation the heat on Ti is 0.65 eV, with chemical potentials, counted from the elements at 0 K, of −0.84 eV for Nb and −1.38 eV for Ti, in equilibrium with solid TiAs from the Materials Project and solid NbAs from the Materials Project. The higher the heat at saturation, the less dissolves.", "With the Nb on Ti, relaxing moves the nearest atoms: 4 As by 0.03 Å outwards; 4 Cu by 0.01 Å outwards. The Nb stays on the site, and as nearest neighbours has 4 As at 2.54 Å and 4 Cu at 2.90 Å. By the cell's stress and the host's bulk modulus, each atom of Nb would swell the crystal by 1.8 Å³, or 8% of a mean atom's volume. The Nb has a moment of 0.61 μB, along the host's. It changes the crystal's net moment by +0.22 μB.", "On Cu the Nb would change the volume by +4.4 Å³, has next to no moment, and has 4 As at 2.64 Å and 4 Ti at 2.81 Å. On Ba it would change the volume by −6.9 Å³, ends 1.34 Å off the site, has a moment of 1.60 μB against the host's, and has 4 As at 2.66 to 2.93 Å, 1 Ba at 3.10 Å and 1 Ti at 3.12 Å. On As it would change the volume by −2.9 Å³, has a moment of 0.33 μB against the host's, and has 2 Ti at 2.50 Å and 2 Cu at 2.66 Å.", "No site between the atoms was calculated. Each cell was relaxed again after the Nb had been pushed 0.3 Å off its place, so that no symmetry could hold it. That gained no more than 0.02 eV. A lower form may still have been missed. Zero-point motion and the entropy of vibrations are left out.", "The remaining notes are on the crystal's structure and ground state.", "The magnetic order is undecided, since the lowest states are too close to rank with confidence."]}, "run_times": {"this_property": ["Choice of a supercell: 4 s on 16 vCPUs (AMD EPYC).", "r²SCAN single point, 3 runs (5 atoms, 1,440 k-points, spin-polarised): 5.2 to 9.1 min each on 4 vCPUs (Intel Xeon), summing to 21 min.", "r²SCAN single point, 12 runs (50 atoms, spin-polarised): from 53 s (18 k-points) to 17 min (144 k-points) on 16 vCPUs, summing to 68 min.", "r²SCAN relaxation in a fixed cell, 13 runs (50 atoms, 18 k-points, spin-polarised): from 97 s (4 steps) to 15 min (12 steps) on 16 vCPUs, summing to 72 min.", "Together these used 39 vCPU-hours.", "Its runs, timed or not, include those on the perfect crystal, but not any shared ones behind its elements' energies and its competing phases."]}}